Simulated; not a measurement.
{"formula": "Sr3YIr8", "space_group": "R3m", "property": "relaxed structure and formation energy", "method": {"name": "r²SCAN", "program": "dft", "known_error": "On alloys and other crystals with few anions or none in our tests, it missed measured formation enthalpies by 0.05 eV per atom and volumes by 1.5% on average. Its competing phases and elements may have used any of our builds. Put on one zero, their energies agreed within 0.13 meV per atom in nine of ten, but about one magnetic run in fifty ended in another state."}, "notes": ["A learned potential took the relaxation's first steps, and DFT finished it. No distortion of lower symmetry was looked for, except any that an order of spins or orbitals brings, so the crystal may be unstable against one.", "The values with spin–orbit coupling rest on a further run, with no atom moved and the spins started along c. All the others leave it out.", "The hull is built from a list of measured and predicted phases of these elements, in the same method. Most of those were relaxed by a learned potential and then loosely by DFT, which in a few left the potential's cell as it was.", "In our tests the cohesive energies of 22 transition metals missed by 0.4 eV per atom on average, and a compound carries its elements' errors in proportion.", "The states at the Fermi level are averaged over about 0.1 eV.", "A label such as Sr1 counts that element's sites, in the structure's order.", "The formation energy is relative to fcc Sr (ferromagnetic in r²SCAN, unlike the real metal; the moments lower that metal by about 8 meV per Sr atom), hcp Y (ferromagnetic in r²SCAN, unlike the real metal; the moments lower that metal by about 40 meV per Y atom) and fcc Ir.", "Our list of phases has no other structure of this formula, so none was compared."], "caution": "Some of these results are doubtful; see the notes after them.", "values": {"formation_energy_eV_per_atom": -0.462, "energy_above_hull_meV_per_atom": 41, "cohesive_energy_eV_per_atom": 6.0, "band_gap_eV": 0.0, "states_at_fermi_level_per_eV_per_atom": 0.72, "unenhanced_sommerfeld_coefficient_mJ_per_K2_per_mol_of_atoms": 1.69, "density_g_per_cm3": 13.97, "volume_Å3_per_atom": 18.71, "magnetic_order": "ferromagnetic", "kind_of_order_is_decided_in_this_method": false, "net_moment_μB_per_formula_unit": 1.52, "formation_energy_with_spin_orbit_eV_per_atom": -0.465, "band_gap_with_spin_orbit_eV": 0.0, "dimensions_of_bonding": 3, "is_polar": true, "nearest_neighbours_Å": {"Ir–Ir": 2.67, "Sr–Ir": 3.12, "Y–Ir": 3.12}, "neighbours": {"Sr1": "12 Ir (6 at 3.12, 3 at 3.15 and 3 at 3.19 Å), 1 Sr at 3.28 Å and 3 Y at 3.33 Å", "Sr2": "12 Ir (3 at 3.17, 6 at 3.21 and 3 at 3.22 Å) and 4 Sr (1 at 3.28 and 3 at 3.30 Å)", "Sr3": "12 Ir (3 at 3.17, 3 at 3.20 and 6 at 3.23 Å), 3 Sr at 3.30 Å and 1 Y at 3.35 Å", "Y": "12 Ir (3 at 3.12, 6 at 3.14 and 3 at 3.18 Å) and 4 Sr (3 at 3.33 and 1 at 3.35 Å)", "Ir1": "6 Ir at 2.67 Å, 3 Y at 3.18 Å and 3 Sr at 3.19 Å [icosahedron]", "Ir2": "6 Ir (3 at 2.74 and 3 at 2.75 Å) and 6 Sr at 3.17 Å [icosahedron]", "Ir3": "6 Ir at 2.67 to 2.75 Å, 2 Y at 3.14 Å and 4 Sr (1 at 3.15, 1 at 3.22 and 2 at 3.23 Å) [icosahedron]", "Ir4": "6 Ir (1 at 2.67, 2 at 2.68 and 3 at 2.74 Å), 1 Y at 3.12 Å and 5 Sr (2 at 3.12, 1 at 3.20 and 2 at 3.21 Å) [icosahedron]"}, "lowest_mixture_of_other_formulas": [{"formula": "SrIr2", "space_group": "P4_132", "share_of_atoms": 0.75, "formation_energy_eV_per_atom": -0.379, "structure_is_from": "our own calculations"}, {"formula": "YIr2", "space_group": "Fd-3m", "share_of_atoms": 0.25, "formation_energy_eV_per_atom": -0.872, "structure_is_from": "the Materials Project"}], "energy_above_that_mixture_meV_per_atom": 41}, "structure": {"cell": {"a": 5.42, "c": 26.486}, "sites": [["Sr", "3a", 0, 0, 0], ["Sr", "3a", 0, 0, 0.124], ["Sr", "3a", 0, 0, 0.4969], ["Y", "3a", 0, 0, 0.6232], ["Ir", "3a", 0, 0, 0.3106], ["Ir", "3a", 0, 0, 0.8106], ["Ir", "9b", 0.1646, 0.8354, 0.8963], ["Ir", "9b", 0.1686, 0.8314, 0.392]], "relaxed_in": "r²SCAN", "before_relaxation": {"source": "a calculated one from the Alexandria database", "space_group": "R3m", "cell": {"a": 5.458, "c": 26.646}, "sites": [["Sr", "3a", 0, 0, 0], ["Sr", "3a", 0, 0, 0.1242], ["Sr", "3a", 0, 0, 0.4972], ["Y", "3a", 0, 0, 0.6236], ["Ir", "3a", 0, 0, 0.3109], ["Ir", "3a", 0, 0, 0.811], ["Ir", "9b", 0.1648, 0.8352, 0.8964], ["Ir", "9b", 0.1687, 0.8313, 0.3923]]}}, "notes_on_the_results": {"notes": ["The relaxed crystal is itself among the listed phases, one from Alexandria.", "The magnetic order is undecided, since the lowest states are too close to rank with confidence. DFT often gives a metal weak moments that the real one lacks, so this one's may not be real.", "Its states at the Fermi level have no value with spin–orbit coupling, since the ground state and the further runs with it and without it don't all have the same net moment, which may or may not be the coupling's doing.", "The moments vanish in a run with spin–orbit coupling, so the magnetic order that is given may exist only without it."]}, "run_times": {"relaxation_and_ground_state": ["The learned potential PET-MAD, first guess at the structure, which DFT may not use (12 atoms): 11 s on 4 vCPUs (Intel Xeon).", "r²SCAN single point, 10 runs (12 atoms): from 15 s (49 k-points, spin-polarised) to 46 s (196 k-points, spin-polarised, light settings) on 4 vCPUs (AMD EPYC), summing to 5.6 min.", "r²SCAN single point, 2 runs (12 atoms, spin-polarised): 29 s (196 k-points, light settings) and 31 s (500 k-points) on 16 vCPUs (AMD EPYC).", "r²SCAN relaxation, 2 runs (12 atoms): 20 s (196 k-points, spin-polarised, 4 steps) and 23 s (500 k-points, 5 steps) on 16 vCPUs (AMD EPYC).", "r²SCAN single point with band energies (12 atoms, 500 k-points, bands at 98 k-points, spin-polarised): 52 s on 16 vCPUs (AMD EPYC).", "r²SCAN single point with density of states (12 atoms, 108 k-points, 864-point k-mesh for the density of states, spin-polarised): 27 s on 16 vCPUs (AMD EPYC).", "r²SCAN+SOC single point with density of states, 2 runs (12 atoms, 108 k-points, 864-point k-mesh for the density of states): 92 to 93 s each on 16 vCPUs (AMD EPYC).", "r²SCAN+SOC single point with density of states (12 atoms, 108 k-points, 864-point k-mesh for the density of states): 12 min on 16 vCPUs (AMD EPYC).", "Together these used 5.3 vCPU-hours."]}}